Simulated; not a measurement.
{"formula": "K3CaHAs2O8", "space_group": "C2/m", "property": "relaxed structure and formation energy", "method": {"name": "r²SCAN", "program": "dft", "known_error": "On oxides and halides in our tests, it missed measured formation enthalpies by 0.07 eV per atom and volumes by 1% on average. Its competing phases and elements may have used any of our builds. Put on one zero, their energies agreed within 0.13 meV per atom in nine of ten, but about one magnetic run in fifty ended in another state."}, "notes": ["A learned potential took the relaxation's first steps, and DFT finished it. No distortion of lower symmetry was looked for, except any that an order of spins or orbitals brings, so the crystal may be unstable against one.", "The hull is built from a list of measured and predicted phases of these elements, in the same method. Most of those were relaxed by a learned potential and then loosely by DFT, which in a few left the potential's cell as it was.", "A label such as K1 counts that element's sites, in the structure's order.", "Our list of phases has no other structure of this formula, so none was compared.", "The gap in r²SCAN is typically 20 to 30% too narrow, by our tests."], "values": {"formation_energy_eV_per_atom": -2.002, "energy_above_hull_meV_per_atom": 0, "cohesive_energy_eV_per_atom": 4.36, "band_gap_eV": 4.82, "gap_is_direct": true, "least_direct_gap_eV": 4.82, "density_g_per_cm3": 3.19, "volume_Å3_per_atom": 15.12, "magnetic_order": "none", "dimensions_of_bonding": 3, "is_polar": false, "nearest_neighbours_Å": {"H–O": 1.21, "As–O": 1.68, "Ca–O": 2.31, "K–O": 2.65}, "neighbours": {"K1": "10 O (2 at 2.78, 4 at 3.10 and 4 at 3.19 Å)", "K2": "9 O at 2.65 to 3.05 Å [1 more O at 3.64 Å]", "Ca": "6 O (4 at 2.31 and 2 at 2.35 Å) [CaO₆ octahedron, angles 86 to 94°]", "H": "2 O at 1.21 Å (180° apart)", "As": "4 O (1 at 1.68, 2 at 1.69 and 1 at 1.71 Å) [AsO₄ tetrahedron]", "O1": "1 As at 1.68 Å, 1 Ca at 2.35 Å and 3 K (1 at 2.78 and 2 at 2.97 Å)", "O2": "1 H at 1.21 Å, 1 As at 1.71 Å and 3 K (1 at 2.65 and 2 at 3.19 Å)", "O3": "1 As at 1.69 Å, 1 Ca at 2.31 Å and 4 K at 2.86 to 3.10 Å"}, "shortest_distances_of_other_pairs_Å": {"K–As": 3.31, "K–Ca": 3.62}, "lowest_mixture_of_other_formulas": [{"formula": "K2CaAs2O7", "space_group": "P2_1/c", "share_of_atoms": 0.4, "formation_energy_eV_per_atom": -2.067, "structure_is_from": "the Materials Project"}, {"formula": "KCaAsO4", "space_group": "Pnma", "share_of_atoms": 0.233, "formation_energy_eV_per_atom": -2.283, "structure_is_by_analogy": true}, {"formula": "K3AsO4", "space_group": "Pnma", "share_of_atoms": 0.229, "formation_energy_eV_per_atom": -1.88, "structure_is_by_analogy": true}, {"formula": "K3AsO4·7H2O", "space_group": "P2_1", "share_of_atoms": 0.138, "formation_energy_eV_per_atom": -1.302, "structure_is_by_analogy": true}], "energy_above_that_mixture_meV_per_atom": -33}, "structure": {"cell": {"a": 10.191, "b": 5.899, "c": 7.564, "beta": 94.18}, "sites": [["K", "2a", 0, 0, 0], ["K", "4i", 0.335, 0, 0.3178], ["Ca", "2c", 0, 0, 0.5], ["H", "2b", 0, 0.5, 0], ["As", "4i", 0.3342, 0, 0.7558], ["O", "4i", 0.1695, 0, 0.7281], ["O", "4i", 0.3813, 0, 0.9781], ["O", "8j", 0.1025, 0.2668, 0.3347]], "relaxed_in": "r²SCAN", "before_relaxation": {"source": "a calculated one from the Open Quantum Materials Database", "space_group": "C2/m", "cell": {"a": 10.154, "b": 5.84, "c": 7.498, "beta": 93.88}, "sites": [["K", "2a", 0, 0, 0], ["K", "4i", 0.3347, 0, 0.3242], ["Ca", "2c", 0, 0, 0.5], ["H", "2b", 0, 0.5, 0], ["As", "4i", 0.3326, 0, 0.7623], ["O", "4i", 0.1654, 0, 0.7312], ["O", "4i", 0.3798, 0, 0.9891], ["O", "8j", 0.1016, 0.2623, 0.3306]]}}, "notes_on_the_results": {"notes": ["Through its 6 O, Ca shares corners with 6 As. Through its 4 O, As shares corners with 3 Ca. That count leaves out K.", "The formation energy is relative to bcc K, fcc Ca, H₂ molecules, black As (not its usual form) and O₂ molecules.", "No moments survive from a start with parallel spins.", "The band gap is direct, at Γ."]}, "run_times": {"relaxation_and_ground_state": ["The learned potential PET-MAD, first guess at the structure, which DFT may not use (15 atoms): 12 s on 4 vCPUs (Intel Xeon).", "r²SCAN single point (15 atoms, 48 k-points, spin-polarised): 16 s on 4 vCPUs (Intel Xeon).", "r²SCAN single point (15 atoms, 180 k-points): 9 s on 16 vCPUs (AMD EPYC).", "r²SCAN relaxation (15 atoms, 48 k-points, 5 steps): 8 s on 16 vCPUs (AMD EPYC).", "r²SCAN single point with band energies (15 atoms, 48 k-points, bands at 90 k-points): 14 s on 16 vCPUs (Intel Xeon).", "r²SCAN single point with band energies (15 atoms, 48 k-points, bands at 15 k-points): 11 s on 4 vCPUs (Intel Xeon).", "Together these used 11 vCPU-minutes."]}}